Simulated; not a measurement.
{"formula": "AgBiSBr2", "space_group": "Cmcm", "property": "band gap under pressure", "method": {"name": "r²SCAN+rVV10, from cells of slightly less and more volume with the shape and atoms relaxed, at 0 K", "program": "dft", "known_error": "In our tests of r²SCAN on nine mostly stiff crystals without moments, the gap's dE/d ln V was on average 1.0 eV from the measured one and its dE/dP 7 meV per GPa, though a soft crystal's error per GPa can be many times that."}, "notes": ["The remaining notes are on the crystal's structure and ground state.", "The ground state's two gaps alone don't show whether spin–orbit coupling has inverted the bands.", "r²SCAN+rVV10 puts Cu's and Ag's filled d levels too high, so such a compound's gap is typically 1 to 2 eV too narrow, and can close.", "With spin–orbit coupling a gap in r²SCAN+rVV10 is usually too narrow, unless the bands are inverted, so it needn't be nearer the real one than the gap without."], "caution": "Some of these results are doubtful; see the notes after them.", "structure": {"cell": {"a": 4.048, "b": 13.956, "c": 9.139}, "sites": [["Ag", "4a", 0, 0, 0], ["Bi", "4c", 0, 0.2979, 0.25], ["S", "4c", 0, 0.923, 0.25], ["Br", "8f", 0, 0.3492, 0.5641]], "relaxed_in": "r²SCAN+rVV10", "starting_structure": "a calculated one, made by putting other elements into a structure from the Materials Project or the Crystallography Open Database and relaxing it with the learned potential PET-OMat"}, "values": {"gap_slope_with_pressure_meV_per_GPa": 35.6, "gap_slope_with_log_volume_eV": -1.5, "least_direct_gap_slope_with_log_volume_eV": -1.5, "hydrostatic_bulk_modulus_GPa": 42.2}, "ground_state": {"method": "r²SCAN+rVV10", "program": "dft", "energy_above_hull_meV_per_atom": 0, "band_gap_eV": 0.77, "band_gap_with_spin_orbit_eV": 0.45, "magnetic_order": "none"}, "notes_on_the_results": {"notes": ["With 2% less and more volume (steps of 0.02 in ln V), and the shape and atoms relaxed, the pressure changes by +0.90 and −0.79 GPa, which is a bulk modulus of 42.2 GPa. Each 1% of volume changes a by 0.30%, b by 0.57% and c by 0.13%.", "The r²SCAN+rVV10 gap changes by +29 meV when squeezed and by −31 meV when stretched, so dE/d ln V is −1.50 eV and dE/dP is 35.6 meV per GPa.", "The gap stays direct, so the least direct gap has nearly the same slope.", "Spin–orbit coupling may invert the bands, and these values, which leave it out, could then be far off."]}, "run_times": {"this_property": ["r²SCAN+rVV10 relaxation in a fixed cell, 6 runs (10 atoms, 144 k-points): from 6 s (1 step) to 26 s (4 steps) on 16 vCPUs (Intel Xeon), summing to 1.7 min.", "r²SCAN+rVV10 single point with band energies, 3 runs (10 atoms, 96 k-points): from 19 s to 20 s (both of those: bands at 28 k-points) on 4 vCPUs (Intel Xeon), summing to 58 s.", "Together these used 31 vCPU-minutes."]}}